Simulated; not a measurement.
{"formula": "LiSrGdSe3", "space_group": "C2/m", "property": "relaxed structure and formation energy", "method": {"name": "r²SCAN+rVV10", "program": "dft"}, "notes": ["A learned potential took the relaxation's first steps, and DFT finished it. No distortion of lower symmetry was looked for, except any that an order of spins or orbitals brings, so the crystal may be unstable against one.", "The hull is built from a list of measured and predicted phases of these elements, in the same method. Most of those were relaxed by a learned potential and then loosely by DFT, which in a few left the potential's cell as it was.", "A label such as Se1 counts that element's sites, in the structure's order.", "Our list of phases has no other structure of this formula, so none was compared.", "The gap in r²SCAN+rVV10 is typically 20 to 30% too narrow, by our tests.", "r²SCAN+rVV10 can choose the wrong magnetic order, or give one to a crystal that really has none."], "structure": {"cell": {"a": 17.749, "b": 4.133, "c": 8.638, "beta": 104.27}, "sites": [["Li", "4i", 0.0022, 0, 0.7005], ["Sr", "4i", 0.3667, 0, 0.9344], ["Gd", "4i", 0.3339, 0, 0.4105], ["Se", "2a", 0, 0, 0], ["Se", "2d", 0, 0.5, 0.5], ["Se", "4i", 0.1666, 0, 0.3559], ["Se", "4i", 0.1762, 0, 0.8209]], "relaxed_in": "r²SCAN+rVV10", "before_relaxation": {"source": "a calculated one from the Open Quantum Materials Database", "space_group": "C2/m", "cell": {"a": 17.832, "b": 4.158, "c": 8.686, "beta": 104.31}, "sites": [["Li", "4i", 0.0055, 0, 0.701], ["Sr", "4i", 0.367, 0, 0.9352], ["Gd", "4i", 0.334, 0, 0.4121], ["Se", "2a", 0, 0, 0], ["Se", "2d", 0, 0.5, 0.5], ["Se", "4i", 0.1664, 0, 0.3548], ["Se", "4i", 0.1756, 0, 0.8193]]}}, "values": {"formation_energy_eV_per_atom": -2.067, "energy_above_hull_meV_per_atom": 10, "cohesive_energy_eV_per_atom": 4.73, "band_gap_eV": 1.66, "gap_is_direct": false, "least_direct_gap_eV": 1.89, "density_g_per_cm3": 5.29, "volume_Å3_per_atom": 25.59, "magnetic_order": "antiferromagnetic", "kind_of_order_is_decided_in_this_method": true, "net_moment_μB_per_formula_unit": 0.0, "dimensions_of_bonding": 3, "is_polar": false, "nearest_neighbours_Å": {"Li–Se": 2.6, "Gd–Se": 2.85, "Sr–Se": 3.09}, "neighbours": {"Li": "5 Se at 2.60 to 3.01 Å [distorted LiSe₅ trigonal bipyramid]", "Sr": "7 Se at 3.09 to 3.28 Å", "Gd": "6 Se (2 at 2.85, 1 at 2.86 and 3 at 2.89 Å) [GdSe₆ octahedron, angles 86 to 94°]", "Se1": "2 Li at 2.60 Å (180° apart) and 4 Sr at 3.09 Å", "Se2": "4 Li at 2.69 Å and 2 Gd at 2.86 Å", "Se3": "3 Gd at 2.89 Å, 1 Li at 2.92 Å and 2 Sr at 3.19 Å", "Se4": "2 Gd at 2.85 Å, 1 Li at 3.01 Å and 3 Sr (2 at 3.18 and 1 at 3.28 Å)"}, "shortest_distances_of_other_pairs_Å": {"Li–Li": 3.45, "Li–Gd": 3.88}, "lowest_mixture_of_other_formulas": [{"formula": "LiGdSe2", "space_group": "R-3m", "share_of_atoms": 0.667, "formation_energy_eV_per_atom": -1.922, "structure_is_from": "the Materials Project"}, {"formula": "SrSe", "space_group": "Fm-3m", "share_of_atoms": 0.333, "formation_energy_eV_per_atom": -2.388, "structure_is_from": "the Materials Project"}], "energy_above_that_mixture_meV_per_atom": 10}, "notes_on_the_results": {"notes": ["Through its 5 Se, Li shares edges with 1 Li, 4 Sr and 4 Gd, and corners with 5 Li (Li–Se–Li 100 to 180°), 1 Sr and 1 Gd. Through its 7 Se, Sr shares faces with 2 Sr, edges with 4 Li, 3 Sr and 4 Gd, and corners with 1 Li, 2 Sr and 4 Gd. Through its 6 Se, Gd shares edges with 4 Li, 4 Sr and 4 Gd, and corners with 1 Li, 4 Sr and 1 Gd (Gd–Se–Gd 180°).", "The formation energy is relative to bcc Li, fcc Sr (ferromagnetic in r²SCAN+rVV10, unlike the real metal; the moments lower that metal by about 8 meV per Sr atom), ferromagnetic hcp Gd and trigonal Se.", "The band gap is indirect, from Γ to the zone-boundary point k = (1, 0, 0). The least direct gap lies at the zone-boundary point k = (1, 0, 0). Here k is in the reciprocal axes of the conventional cell."], "on_the_method": {"known_error": "On compounds with a large volume per atom in our tests, it missed measured formation enthalpies by 0.06 eV per atom and volumes by 1.7% on average. Its competing phases and elements may have used any of our builds. Put on one zero, their energies agreed within 0.13 meV per atom in nine of ten, but about one magnetic run in fifty ended in another state."}}, "run_times": {"relaxation_and_ground_state": ["The learned potential PET-OMat, first guess at the structure, which DFT may not use (12 atoms): 8 s on 4 vCPUs (AMD EPYC).", "r²SCAN+rVV10 single point, 4 runs (12 atoms, spin-polarised): from 28 s (36 k-points, light settings) to 37 s (36 k-points) on 4 vCPUs (Intel Xeon), summing to 2.1 min.", "r²SCAN+rVV10 single point, 10 runs (spin-polarised): from 11 s (24 atoms, 24 k-points, light settings) to 37 s (12 atoms, 135 k-points) on 16 vCPUs (Intel Xeon), summing to 3.4 min.", "r²SCAN+rVV10 relaxation (12 atoms, 36 k-points, spin-polarised, 5 steps): 9 s on 16 vCPUs (AMD EPYC).", "r²SCAN+rVV10 single point with band energies, 2 runs (12 atoms, 135 k-points, spin-polarised): 37 s (bands at 10 k-points) and 84 s (bands at 65 k-points) on 16 vCPUs (Intel Xeon).", "Together these used 98 vCPU-minutes."]}}